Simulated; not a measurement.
{"material": "amorphous Sc₀.₉Mg₀.₁O₁.₄₅ on InP", "family": "amorphous insulators on silicon, germanium and other cubic channels", "design": {"channel": "InP", "host": "Sc", "guest": "Mg", "share": 0.1, "nitrogen": 0}, "what": "one cell of amorphous Sc₀.₉Mg₀.₁O₁.₄₅", "formula": "Mg4Sc40O64", "method": "Quenched from the melt with the learned potential PET-MAD, which also gave the vibrations, and relaxed with its cell in r²SCAN (our DFT code). The gap with vibrations is from one snapshot, so its difference from the gap at rest is noisy. A gap is at Γ. It passes over one filled level for every 20 anions, and up to as many empty ones that are spread over fewer than ten atoms. Our DFT code is version 0.2.0, and VASP is version 6.6.1, in our patched build r10. PET-MAD gives forces in two ways, as the gradient of its energy and by a quicker direct prediction, which needn't agree with it. This cell was quenched with the gradient, and the glasses in the method's own check against measurements with the direct forces. The optical permittivity is from r²SCAN in VASP.", "check_against_measurements": {"summary": "This method failed its check, against internal photoemission from one group on 12 channels and photoemission from seven groups on silicon. Between channels, a change in the insulator's conduction edge over the channel's valence edge was 0.68 eV off (root mean square), where 0.5 was allowed and predicting no change gives 0.70. A change of insulator was 0.69 eV off for electrons, against 0.64, and 0.87 for holes, against 0.92. Without silica, both were about twice as far off as predicting no change. Against internal photoemission, the conduction edges of insulators other than silica lay 0.5 eV too low on silicon, on average, and 0.5 eV too high on germanium. Barriers for holes were 0.7 eV too high on average, and Al₂O₃'s and HfO₂'s on silicon 0.9 to 2.3 eV too high. Nine of the alloy channels weren't compared, SiGe among them. The channel's gap, which the barrier for electrons subtracts, is unchecked, as are the density, the permittivity and the bonds.", "properties": {}}, "caveats": ["By our own rule, a cell is partly crystallised if its cations' strongest Bragg peak is over half a perfect crystal's. Glassy ones have 0.15 to 0.4 of it, and some lie between.", "The hybrid's gaps of these glasses can miss those of real films by about 2 eV either way. Silica's is 9.9 eV against a measured 8.9 (Afanas'ev and Stesmans, 2000)."], "quench_ps": 14.1, "partly_crystallised": false, "density_g_cm3": 3.691, "optical_permittivity_zz": 4.169, "gap_ev": {"r2scan": 4.255, "hse06": 5.426, "dielectric_dependent_pbe0": 6.086, "dielectric_dependent_pbe0_with_vibrations": 5.932}, "cations": {"Mg": {"anions_around": 5.25, "median_bond_angstrom": 2.052}, "Sc": {"anions_around": 5.925, "median_bond_angstrom": 2.12}}, "largest_force_left_ev_angstrom": 0.028, "structure_from_learned_potential": {"lattice_angstrom": [[10.942, 0.0, 0.0], [0.0, 10.942, 0.0], [0.0, 0.0, 10.942]], "sites_fractional": [["O", 0.7117, 0.2662, 0.9264], ["Sc", 0.0635, 0.0901, 0.4168], ["O", 0.2974, 0.8838, 0.2741], ["O", 0.6632, 0.0359, 0.5424], ["Sc", 0.6697, 0.0935, 0.3566], ["Sc", 0.904, 0.0976, 0.1819], ["O", 0.0773, 0.9197, 0.0043], ["O", 0.0398, 0.2339, 0.5195], ["Sc", 0.0288, 0.2947, 0.6971], ["O", 0.9435, 0.9774, 0.5416], ["O", 0.5794, 0.2716, 0.2475], ["Sc", 0.4536, 0.5804, 0.4339], ["Sc", 0.5314, 0.0722, 0.6741], ["O", 0.7017, 0.8081, 0.6557], ["O", 0.9122, 0.1418, 0.9982], ["O", 0.8648, 0.0862, 0.3664], ["Sc", 0.4935, 0.1262, 0.14], ["Sc", 0.6775, 0.8847, 0.1464], ["O", 0.1127, 0.147, 0.7814], ["O", 0.5801, 0.2482, 0.6879], ["O", 0.2485, 0.1822, 0.373], ["O", 0.8484, 0.2898, 0.6651], ["O", 0.1814, 0.9855, 0.5198], ["O", 0.9824, 0.8773, 0.7791], ["O", 0.8274, 0.0593, 0.7753], ["Sc", 0.3964, 0.3386, 0.6494], ["Sc", 0.6965, 0.3831, 0.595], ["O", 0.5989, 0.9794, 0.8378], ["O", 0.4667, 0.7183, 0.8049], ["O", 0.7023, 0.0778, 0.1441], ["O", 0.7488, 0.6757, 0.855], ["O", 0.0055, 0.6847, 0.9302], ["O", 0.2282, 0.8798, 0.7381], ["Sc", 0.5684, 0.3391, 0.8522], ["Sc", 0.6932, 0.6112, 0.0221], ["Sc", 0.6298, 0.6455, 0.6991], ["Sc", 0.0615, 0.8535, 0.6098], ["O", 0.3836, 0.1684, 0.568], ["O", 0.7809, 0.7282, 0.44], ["O", 0.3041, 0.8226, 0.014], ["Sc", 0.7021, 0.6296, 0.3077], ["O", 0.2616, 0.672, 0.5666], ["Sc", 0.4782, 0.8649, 0.9369], ["Sc", 0.5103, 0.4098, 0.1215], ["O", 0.2036, 0.3684, 0.6461], ["O", 0.5304, 0.6978, 0.3026], ["O", 0.8661, 0.2971, 0.199], ["O", 0.0936, 0.5838, 0.1427], ["Sc", 0.9659, 0.4602, 0.2082], ["Mg", 0.1988, 0.2326, 0.1963], ["O", 0.9146, 0.9076, 0.2094], ["Sc", 0.3392, 0.0033, 0.4184], ["Sc", 0.915, 0.6131, 0.4996], ["Sc", 0.3985, 0.736, 0.183], ["O", 0.4806, 0.2608, 0.0082], ["O", 0.7993, 0.9039, 0.9839], ["Sc", 0.8719, 0.8816, 0.3852], ["Sc", 0.2437, 0.4887, 0.188], ["O", 0.9083, 0.4749, 0.0188], ["Sc", 0.8236, 0.1253, 0.5803], ["O", 0.0865, 0.0878, 0.2239], ["O", 0.1159, 0.3756, 0.2778], ["Sc", 0.2544, 0.0637, 0.6839], ["Sc", 0.4236, 0.2627, 0.3742], ["O", 0.0222, 0.7676, 0.437], ["O", 0.6663, 0.4938, 0.1726], ["O", 0.6815, 0.9094, 0.3312], ["Sc", 0.9293, 0.7992, 0.064], ["Sc", 0.7834, 0.8745, 0.7919], ["O", 0.5628, 0.7426, 0.0474], ["O", 0.3608, 0.3454, 0.2219], ["Mg", 0.623, 0.8441, 0.499], ["O", 0.3801, 0.5614, 0.082], ["O", 0.5683, 0.4938, 0.9502], ["O", 0.6187, 0.4861, 0.4224], ["Sc", 0.3983, 0.5657, 0.8967], ["Sc", 0.9012, 0.5955, 0.789], ["Sc", 0.3748, 0.7796, 0.6526], ["Mg", 0.1696, 0.6703, 0.4099], ["Sc", 0.9937, 0.0371, 0.8713], ["Sc", 0.0856, 0.5116, 0.9645], ["O", 0.2233, 0.6114, 0.843], ["O", 0.4791, 0.0847, 0.3294], ["O", 0.026, 0.457, 0.789], ["Sc", 0.2138, 0.9629, 0.1279], ["Sc", 0.1566, 0.5511, 0.6672], ["O", 0.7842, 0.7123, 0.1521], ["O", 0.3742, 0.1164, 0.8066], ["Sc", 0.3069, 0.2399, 0.9351], ["O", 0.0852, 0.5189, 0.4868], ["O", 0.5079, 0.955, 0.0937], ["O", 0.1877, 0.3618, 0.0284], ["O", 0.857, 0.511, 0.3453], ["Mg", 0.8507, 0.311, 0.0183], ["Sc", 0.7294, 0.0887, 0.9397], ["O", 0.4303, 0.9348, 0.573], ["O", 0.2996, 0.1186, 0.087], ["O", 0.7179, 0.2555, 0.4585], ["Sc", 0.1552, 0.7906, 0.887], ["O", 0.0092, 0.671, 0.6616], ["O", 0.305, 0.6166, 0.3094], ["Sc", 0.7266, 0.3656, 0.3092], ["Sc", 0.169, 0.3545, 0.4565], ["O", 0.7923, 0.5456, 0.6384], ["O", 0.5518, 0.4713, 0.6896], ["O", 0.5148, 0.6989, 0.556], ["O", 0.3692, 0.4096, 0.4764], ["O", 0.3746, 0.385, 0.8321]]}, "structure_after_r2scan": {"lattice_angstrom": [[10.978, 0.078, -0.045], [0.078, 10.94, 0.118], [-0.045, 0.118, 10.937]], "sites_fractional": [["O", 0.7003, 0.2577, 0.9353], ["Sc", 0.07, 0.0885, 0.4233], ["O", 0.2993, 0.8865, 0.2812], ["O", 0.6755, 0.0302, 0.5372], ["Sc", 0.6699, 0.0918, 0.3502], ["Sc", 0.9035, 0.1004, 0.1829], ["O", 0.075, 0.9145, 0.0136], ["O", 0.0409, 0.2298, 0.5258], ["Sc", 0.0285, 0.2959, 0.7028], ["O", 0.9523, 0.9704, 0.5363], ["O", 0.5785, 0.2723, 0.2449], ["Sc", 0.4592, 0.5633, 0.432], ["Sc", 0.5379, 0.065, 0.6512], ["O", 0.6865, 0.7915, 0.645], ["O", 0.903, 0.1385, 0.9969], ["O", 0.8673, 0.0853, 0.3668], ["Sc", 0.486, 0.1312, 0.132], ["Sc", 0.6884, 0.8881, 0.1433], ["O", 0.1031, 0.1594, 0.8092], ["O", 0.584, 0.235, 0.6961], ["O", 0.2442, 0.185, 0.3779], ["O", 0.8497, 0.2777, 0.6715], ["O", 0.194, 0.9863, 0.5389], ["O", 0.0907, 0.9144, 0.7656], ["O", 0.8371, 0.0302, 0.7656], ["Sc", 0.3898, 0.3159, 0.6548], ["Sc", 0.6984, 0.3705, 0.599], ["O", 0.5946, 0.9702, 0.8142], ["O", 0.4758, 0.7071, 0.8111], ["O", 0.7129, 0.0803, 0.1539], ["O", 0.7394, 0.6753, 0.855], ["O", 0.0028, 0.7002, 0.9159], ["O", 0.323, 0.8988, 0.7938], ["Sc", 0.5623, 0.3374, 0.852], ["Sc", 0.6775, 0.6205, 0.0231], ["Sc", 0.6238, 0.6292, 0.7016], ["Sc", 0.0695, 0.8409, 0.5942], ["O", 0.4134, 0.1616, 0.5413], ["O", 0.7796, 0.7247, 0.4365], ["O", 0.3093, 0.8294, 0.0344], ["Sc", 0.703, 0.6269, 0.3053], ["O", 0.2276, 0.714, 0.5859], ["Sc", 0.466, 0.8695, 0.9263], ["Sc", 0.5067, 0.4107, 0.122], ["O", 0.1998, 0.3684, 0.6478], ["O", 0.5317, 0.6982, 0.3166], ["O", 0.867, 0.3008, 0.1933], ["O", 0.0849, 0.5937, 0.1372], ["Sc", 0.9613, 0.4628, 0.2023], ["Mg", 0.1981, 0.2354, 0.2017], ["O", 0.9002, 0.9075, 0.2035], ["Sc", 0.347, 0.0056, 0.4247], ["Sc", 0.9103, 0.6099, 0.5002], ["Sc", 0.3978, 0.736, 0.1919], ["O", 0.4659, 0.2698, 0.0068], ["O", 0.8008, 0.8993, 0.9762], ["Sc", 0.8696, 0.8816, 0.3829], ["Sc", 0.2396, 0.494, 0.1882], ["O", 0.9061, 0.4772, 0.0053], ["Sc", 0.8316, 0.118, 0.5754], ["O", 0.087, 0.0859, 0.23], ["O", 0.1126, 0.3828, 0.2785], ["Sc", 0.2277, 0.045, 0.7176], ["Sc", 0.425, 0.2595, 0.3745], ["O", 0.0185, 0.7643, 0.4251], ["O", 0.6618, 0.4966, 0.1727], ["O", 0.6787, 0.9074, 0.3266], ["Sc", 0.933, 0.7903, 0.065], ["Sc", 0.7457, 0.8695, 0.7867], ["O", 0.5565, 0.7582, 0.0631], ["O", 0.3562, 0.3492, 0.2229], ["Mg", 0.6111, 0.8257, 0.4835], ["O", 0.3804, 0.5663, 0.0879], ["O", 0.5654, 0.4936, 0.951], ["O", 0.6235, 0.4792, 0.4217], ["Sc", 0.3938, 0.5649, 0.9004], ["Sc", 0.8928, 0.595, 0.7917], ["Sc", 0.3824, 0.7816, 0.6559], ["Mg", 0.1702, 0.6723, 0.4137], ["Sc", 0.9848, 0.0309, 0.8765], ["Sc", 0.0822, 0.5233, 0.9616], ["O", 0.2211, 0.6212, 0.8459], ["O", 0.4768, 0.0814, 0.315], ["O", 0.0274, 0.4635, 0.7861], ["Sc", 0.2086, 0.9661, 0.1376], ["Sc", 0.15, 0.5558, 0.6723], ["O", 0.7846, 0.7074, 0.1492], ["O", 0.3512, 0.1619, 0.7782], ["Sc", 0.2932, 0.2543, 0.9303], ["O", 0.0888, 0.5246, 0.494], ["O", 0.5464, 0.9934, 0.0382], ["O", 0.1848, 0.3762, 0.0291], ["O", 0.8577, 0.5076, 0.3443], ["Mg", 0.8451, 0.3112, 0.0123], ["Sc", 0.7147, 0.0796, 0.9483], ["O", 0.4526, 0.9153, 0.5497], ["O", 0.2944, 0.1207, 0.0849], ["O", 0.7202, 0.2507, 0.4574], ["Sc", 0.1722, 0.8021, 0.8953], ["O", 0.9915, 0.6802, 0.6622], ["O", 0.3031, 0.6143, 0.3155], ["Sc", 0.7275, 0.3628, 0.308], ["Sc", 0.1682, 0.3546, 0.4604], ["O", 0.7921, 0.5357, 0.641], ["O", 0.558, 0.4559, 0.6915], ["O", 0.4951, 0.6709, 0.5651], ["O", 0.3657, 0.402, 0.4803], ["O", 0.3697, 0.3969, 0.8289]]}, "run_times": ["r²SCAN and HSE06 on the channel's crystal in our DFT code (8 atoms): 28 s on 16 vCPUs (AMD EPYC).", "melt and quench of the insulator on the channel with PET-MAD, 10 runs (247 atoms): 612 to 2,354 s each on 16 vCPUs (AMD EPYC, Intel Xeon).", "r²SCAN relaxation of the stack in our DFT code, 10 runs (247 atoms): 289 to 484 s each on 16 vCPUs (AMD EPYC, Intel Xeon).", "melt, quench and vibrations of the glass with PET-MAD, on its energy's gradient, 6 runs (108 atoms): 1,767 to 1,915 s each on 4 vCPUs (Intel Xeon).", "r²SCAN relaxation of the glass in our DFT code, 6 runs (108 atoms): 91 to 303 s each on 16 vCPUs (AMD EPYC, Intel Xeon).", "levels of the glass in our DFT code, once with HSE06 and twice with dielectric-dependent PBE0, 6 runs (108 atoms): 228 to 357 s each on 16 vCPUs (AMD EPYC)."]}